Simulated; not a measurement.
{"formula": "HfMn6Sn6", "space_group": "P6/mmm", "property": "dilute substitutional solute", "of": {"solute": "Si"}, "method": {"name": "r²SCAN supercell, relaxed in a fixed cell and corrected for its strain", "program": "dft", "known_error": "In pure non-magnetic metals, plain r²SCAN missed 22 measured heats of solution by 0.13 eV on average and up to 0.5, 32 changes of volume by 0.6 Å³ and up to 3.8, with transition metals' the worst, and 18 bindings with a vacancy by 0.07 eV and up to 0.2, and all three heats at saturation were 0.3 to 0.7 eV too high; no compound was checked; no magnet was checked in this functional."}, "notes": ["One atom of Si took the place of one of Sn or Mn or Hf in an antiferromagnetic supercell of 78 atoms that repeats every 9.6 Å, and the atoms were relaxed in the fixed cell. Each of five unlike sites was calculated.", "An element's sites are numbered in the order in which the structure lists them.", "The values leave out spin–orbit coupling.", "The remaining notes are on the crystal's structure and ground state.", "r²SCAN can give a metal moments that are too large, or that the real one lacks, and can choose the wrong order.", "r²SCAN's large moments on Mn made several metals' volumes over 5% too large in our tests."], "caution": "Some of these results are doubtful; see the notes after them.", "structure": {"cell": {"a": 5.544, "c": 9.123}, "sites": [["Hf", "1a", 0, 0, 0], ["Mn", "6i", 0.5, 0, 0.2449], ["Sn", "2c", "1/3", "2/3", 0], ["Sn", "2d", "1/3", "2/3", 0.5], ["Sn", "2e", 0, 0, 0.3279]], "relaxed_in": "r²SCAN", "starting_structure": "a calculated one from the Materials Project"}, "values": {"replaces": "Sn", "site": ["Sn", "2c", "1/3", "2/3", 0], "heat_of_solution_from_its_element_eV": -0.44, "chemical_potential_of_the_replaced_atom_for_that_heat_from_its_element_eV": 0.0, "heat_of_solution_at_saturation_eV": 0.89, "change_of_volume_Å3_per_solute_atom": -13.7}, "ground_state": {"method": "r²SCAN", "program": "dft", "energy_above_hull_meV_per_atom": 13, "magnetic_order": "antiferromagnetic"}, "notes_on_the_results": {"notes": ["Its heat of solution on Sn1 is −0.44 eV, counted from Si (space group Fd-3m), so dissolving it gives off heat. That is for the growth of the host that favours the solute most, with a chemical potential, counted from the element at 0 K, of 0.00 eV for Sn, in equilibrium with solid HfSn₂ from the Materials Project and solid Hf₅Sn₄ from the Materials Project. The heat would be 0.27 eV on Sn3, 0.36 eV on Sn2, 1.11 eV on Mn and 1.76 eV on Hf, in the growth that favours each. At saturation the heat on Sn1 is 0.89 eV, with chemical potentials, counted from the elements at 0 K, of −1.33 eV for Si and 0.00 eV for Sn, in equilibrium with elemental Sn, solid HfSn₂ from the Materials Project and solid Hf₅Sn₃Si (structure by analogy). That heat depends on how stable solid Hf₅Sn₃Si really is, for which only a predicted structure was used. The higher the heat at saturation, the less dissolves.", "With the Si on Sn1, relaxing moves the nearest atoms: 6 Mn by 0.16 Å inwards; 3 Hf by 0.20 Å inwards; 3 Sn by 0.11 Å outwards. The Si stays on the site, and as nearest neighbours has 6 Mn at 2.59 Å, 3 Hf at 3.00 Å and 3 Sn at 3.31 Å. By the cell's stress and the host's bulk modulus, each atom of Si would shrink the crystal by 13.7 Å³, or 74% of a mean atom's volume. For the fixed cell's strain, 0.02 eV has been taken off its energy there. For a large misfit, larger cells changed the heats by up to 0.2 eV in our three tests, and may change them by more. The Si has next to no moment.", "On Sn3 the Si would change the volume by −9.9 Å³, has a moment of 0.20 μB, and has 1 Hf at 2.71 Å, 6 Mn at 2.71 Å and 1 Sn at 3.24 Å. On Sn2 it would change the volume by −12.1 Å³, has a moment of 0.18 μB, and has 6 Mn at 2.70 Å and 3 Sn at 3.19 Å. On Mn it would change the volume by −4.0 Å³, has next to no moment, and has 4 Mn at 2.62 Å and 6 Sn at 2.80 to 3.05 Å. On Hf it would change the volume by +11.0 Å³, ends 0.99 Å off the site, has next to no moment, and has 2 Mn at 2.61 Å and 5 Sn at 2.66 to 3.08 Å.", "No site between the atoms was calculated. Each cell was relaxed again after the Si had been pushed 0.3 Å off its place, so that no symmetry could hold it. That lowered the cell's energy by 0.40 eV for the lone Si on Hf, and the results above are for that form. A lower form may still have been missed. Zero-point motion and the entropy of vibrations are left out."]}, "run_times": {"this_property": ["Choice of a supercell: 1 s on 16 vCPUs (AMD EPYC).", "r²SCAN single point, 8 runs (spin-polarised): from 50 s (26 atoms, 432 k-points) to 15 min (78 atoms, 144 k-points) on 16 vCPUs, summing to 42 min.", "r²SCAN single point (78 atoms, 144 k-points, spin-polarised): 11 min on 32 vCPUs (AMD EPYC).", "r²SCAN relaxation in a fixed cell, 16 runs (78 atoms, 18 k-points, spin-polarised): from 1.9 min (4 steps) to 12 min (9 steps) on 16 vCPUs, summing to 80 min.", "Together these used 38 vCPU-hours.", "Its runs, timed or not, include those on the perfect crystal, but not any shared ones behind its elements' energies and its competing phases."]}}